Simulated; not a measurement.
{"formula": "Na5CuO2Se", "space_group": "P4/mmm", "property": "band gap", "method": {"name": "HSE06, without phonons or spin–orbit coupling, but for the values that name the coupling", "program": "dft", "known_error": "In our tests on 80 compounds of Cu or Ag, HSE06 missed the measured gap by 0.35 eV on average, and was usually too narrow."}, "structure": {"cell": {"a": 4.581, "c": 8.166}, "sites": [["Na", "1a", 0, 0, 0], ["Na", "4i", 0, 0.5, 0.2463], ["Cu", "1b", 0, 0, 0.5], ["O", "2g", 0, 0, 0.2816], ["Se", "1c", 0.5, 0.5, 0]], "relaxed_in": "r²SCAN", "starting_structure": "a calculated one, made by putting other elements into a structure from the Materials Project or the Crystallography Open Database and relaxing it with the learned potential PET-OMat"}, "values": {"band_gap_eV": 2.9, "gap_type": "indirect", "valence_top_at": "Z", "conduction_bottom_at": "Γ", "least_direct_gap_eV": 3.2, "least_direct_gap_at": "Γ", "band_gap_with_spin_orbit_eV": 2.85}, "ground_state": {"method": "r²SCAN", "program": "dft", "energy_above_hull_meV_per_atom": 0, "band_gap_eV": 1.93, "magnetic_order": "none"}, "notes_on_the_results": {"notes": ["The gap with spin–orbit coupling is HSE06's, less the 0.05 eV that the coupling takes from the gap in r²SCAN on this structure."]}, "run_times": {"this_property": ["HSE06 single point with band energies (9 atoms, 75 k-points, bands at 8 k-points): 11 s on 16 vCPUs (Intel Xeon).", "r²SCAN+SOC single point with band energies (9 atoms, 75 k-points, with a search for the band edges over many further k-points): 9 s on 16 vCPUs (Intel Xeon).", "Together these used 5.3 vCPU-minutes.", "Of these, the runs added for a study of the band edges with spin–orbit coupling (methods run: r²SCAN+SOC) used 2.4 vCPU-minutes.", "A calculation may also rest on runs that weren't added for it."]}}